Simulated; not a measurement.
{"formula": "KNdSiSe4", "space_group": "P2_1", "property": "electric field gradients and quadrupole couplings", "method": {"name": "r²SCAN+rVV10", "program": "our DFT code", "known_error": "In our tests on 74 crystals, 83 quadrupole couplings of various elements lay typically 10% from the measured ones, and within 25% four times in five, though small ones can be far off."}, "notes": ["The gradients are for atoms at rest. Vzz is the tensor's principal value of largest size. A coupling is the size of eQVzz/h, for the isotope's tabulated quadrupole moment Q (Stone, IAEA, INDC(NDS)-0833, 2021). A site's number counts its element's sites in the structure's order.", "Any hyperfine field from the 4f moments of Nd is left out.", "The remaining notes are on the crystal's structure and ground state.", "Nd is calculated as trivalent, with its 4f electrons held in the core, so their moment and levels are left out. Its PAW file is pslibrary's, regenerated with an added f projector that was set by agreement with VASP.", "The gap in r²SCAN+rVV10 is usually too narrow, but the 4f levels that are left out, above all Pr's and Tb's, can really lie inside a wide gap, and make the real one narrower still."], "structure": {"cell": {"a": 6.747, "b": 6.956, "c": 8.858, "beta": 107.94}, "sites": [["K", "2a", 0.2357, 0, 0.4354], ["Nd", "2a", 0.2706, 0.0094, 0.948], ["Si", "2a", 0.2843, 0.4782, 0.1846], ["Se", "2a", 0.0884, 0.4768, 0.348], ["Se", "2a", 0.0888, 0.4332, 0.9276], ["Se", "2a", 0.4734, 0.7396, 0.765], ["Se", "2a", 0.4854, 0.747, 0.2202]], "relaxed_in": "r²SCAN+rVV10", "starting_structure": "a guess, made by putting other elements into another crystal's structure, and relaxing or resizing it with learned potentials"}, "values": {"sites": {"K": {"Vzz_1e21_V_per_m2": 0.84, "asymmetry": 0.39, "Vzz_axis": "at 51° to its shortest bond (to Se)", "isotope": "39K", "quadrupole_coupling_size_MHz": 1.22, "highest_NQR_line_MHz": 0.625}, "Nd": {"Vzz_1e21_V_per_m2": null}, "Si": {"Vzz_1e21_V_per_m2": -0.89, "asymmetry": 0.51}, "Se1": {"Vzz_1e21_V_per_m2": 25.8, "asymmetry": 0.23}, "Se2": {"Vzz_1e21_V_per_m2": 22.1, "asymmetry": 0.27}, "Se3": {"Vzz_1e21_V_per_m2": 21.6, "asymmetry": 0.13}, "Se4": {"Vzz_1e21_V_per_m2": 22.3, "asymmetry": 0.07}}}, "ground_state": {"method": "r²SCAN+rVV10", "program": "our DFT code", "energy_above_hull_meV_per_atom": 0, "magnetic_order_without_4f_moments": "none"}, "notes_on_the_results": {"notes": ["In 10²¹ V/m², Vzz comes out as −7.03 (asymmetry 0.64) at Nd. That isn't given as a value, since the 4f electrons are frozen as a round shell, which leaves out their own gradient."]}, "run_times": {"this_property": ["Our DFT code, r²SCAN+rVV10 single point with electric field gradients (14 atoms, 96 k-points): 34 s on 16 vCPUs (Intel Xeon)."]}}